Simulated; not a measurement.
{"formula": "Mn3InN", "space_group": "Pm-3m", "property": "electric field gradients and quadrupole couplings", "method": {"name": "r²SCAN", "program": "dft", "known_error": "In our tests on 74 crystals, none a known magnet or with a U, 83 quadrupole couplings lay typically 10% from the measured ones, but small ones can be far off, and in four salts with nearly degenerate d orbitals Fe's Mössbauer splittings were mostly 1.6 to 3 times too large."}, "notes": ["The gradients are for atoms at rest. Vzz is the tensor's principal value of largest size. A coupling is the size of eQVzz/h, for the isotope's tabulated quadrupole moment Q (Stone, IAEA, INDC(NDS)-0833, 2021).", "Spin–orbit coupling is left out, which can move the gradients at and beside In. In our tests it moved some heavy elements' by next to nothing, and Bi's in Bi₂Se₃ by over half.", "The remaining notes are on the crystal's structure and ground state.", "r²SCAN can give a metal moments that are too large, or that the real one lacks, and can choose the wrong order.", "r²SCAN's large moments on Mn made several metals' volumes over 5% too large in our tests."], "caution": "Some of these results are doubtful; see the notes after them.", "structure": {"cell": {"a": 4.097}, "sites": [["Mn", "3c", 0, 0.5, 0.5], ["In", "1a", 0, 0, 0], ["N", "1b", 0.5, 0.5, 0.5]], "relaxed_in": "r²SCAN", "starting_structure": "a calculated one, made by putting other elements into a structure from the Materials Project or the Crystallography Open Database and relaxing it with the learned potential PET-OMat"}, "values": {"sites": {"Mn": {"Vzz_1e21_V_per_m2": -6.16, "asymmetry": 0.14, "Vzz_axis": "along ⟨100⟩ (towards a neighbouring N)", "isotope": "55Mn", "quadrupole_coupling_size_MHz": 49.2, "highest_NQR_line_MHz": 14.7}, "In": {"Vzz_1e21_V_per_m2": 2.37, "asymmetry": 0.0, "isotope": "115In", "quadrupole_coupling_size_MHz": 44.2, "highest_NQR_line_MHz": 7.37}, "N": {"Vzz_1e21_V_per_m2": -0.08, "asymmetry": 0.0, "isotope": "14N", "quadrupole_coupling_size_MHz": 0.041, "highest_NQR_line_MHz": 0.031}}}, "ground_state": {"method": "r²SCAN", "program": "dft", "energy_above_hull_meV_per_atom": 0, "magnetic_order": "ferrimagnetic"}, "notes_on_the_results": {"notes": ["Among the atoms of Mn, Vzz lies along 3 different directions.", "By Löwdin's projections, Mn's d orbitals hold 5.59 electrons, and dxy + dx²−y² − (dxz + dyz)/2 − dz² is +0.10, with z along the axis of Vzz. These counts move charge from anions to cations, so they compare only between sites with like neighbours, and to about 0.03 electron. A positive imbalance makes Vzz more positive, but uneven p orbitals, which aren't counted, often outweigh it.", "At In and N, a coarser mesh of k-points may change the gradient by up to a quarter, or by 0.04 × 10²¹ V/m² where it is small.", "The gradients are those of the magnetic state, whose order, uneven filling of the orbitals or slight distortion can give a site a gradient or an asymmetry that the structure's symmetry forbids. Where it makes a site's atoms differ, the largest is given. Vzz runs from −6.16 to −5.91 at Mn. An NQR line leaves out the hyperfine field of that order, which would split it.", "The remaining notes are on the crystal's structure and ground state.", "A non-collinear magnetic order, of which none was calculated, is likely to be lower."]}, "run_times": {"this_property": ["r²SCAN single point with electric field gradients (5 atoms, 5,488 k-points, spin-polarised): 34 s on 16 vCPUs (AMD EPYC).", "r²SCAN single point with electric field gradients (5 atoms, 2,662 k-points, spin-polarised): 66 s on 4 vCPUs (AMD EPYC).", "r²SCAN single point (5 atoms, 1,296 k-points, spin-polarised): 36 s on 4 vCPUs (AMD EPYC).", "Together these used 16 vCPU-minutes."]}}